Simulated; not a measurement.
{"formula": "LaYMg2Au4", "space_group": "R-3m", "property": "Bader charges", "method": {"name": "r²SCAN, with Bader's analysis of the density", "program": "our DFT code", "known_error": "In our tests on over 100 crystals, our DFT code's and VASP's mean charges of an element differed by 0.01 e in the median, and by about 0.3 e at most, in perchlorates, where our DFT code's match a calculation with all the electrons."}, "notes": ["A Bader charge is not an oxidation state: in a salt it's usually smaller, and in an alloy it also counts how the atoms share the space.", "Our own script averages the atoms' charges, and gives any maximum of the density on a bond between two like atoms of a non-metal or metalloid to those atoms.", "Electrons between the atoms, as in an electride, count as an atom's unless the density has a maximum there.", "The values leave out spin–orbit coupling."], "structure": {"cell": {"a": 4.726, "c": 27.38}, "sites": [["La", "3a", 0, 0, 0], ["Y", "3b", 0, 0, 0.5], ["Mg", "6c", 0, 0, 0.2435], ["Au", "6c", 0, 0, 0.1168], ["Au", "6c", 0, 0, 0.3931]], "relaxed_in": "r²SCAN", "starting_structure": "a calculated one from the Alexandria database"}, "values": {"mean_charges_e": {"La": 1.61, "Y": 1.76, "Mg": 1.53, "Au": -1.61}, "mean_basin_volumes_Å3": {"La": 22.1, "Y": 15.0, "Mg": 6.9, "Au": 31.4}}, "ground_state": {"method": "r²SCAN", "program": "our DFT code", "energy_above_hull_meV_per_atom": 15, "magnetic_order": "none"}, "run_times": {"this_property": ["Our DFT code, r²SCAN single point with Bader charges (8 atoms, 578 k-points): 29 s on 4 vCPUs (AMD EPYC)."]}}